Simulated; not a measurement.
{"formula": "ZrMoCr", "space_group": "Imma", "property": "magnetic moments under pressure", "method": {"name": "r²SCAN, from cells of slightly less and more volume with the shape and atoms relaxed, at 0 K", "program": "dft", "known_error": "In our tests of r²SCAN on three strongly magnetic metals, the net moment's fall with pressure was within 12% of the measured one in two of them, but three times too small in YFe₂, and in 29 crystals whose d ln m/d ln V was 1 or more, another meta-GGA found no magnetic order in half, and typically differed by a factor of two in the rest."}, "notes": ["r²SCAN can give V, Cr or Mn moments that are too large, or that the real metal lacks, and may then make it far too soft. In one test, on ten metals in which a third or more of the atoms were of those elements and had at least 1 μB, three bulk moduli were 24 to 43% below the measured ones, and the rest within 18%.", "The remaining notes are on the crystal's structure and ground state.", "r²SCAN puts the magnetic metals Cr, Fe and Co too low in energy beside many of their compounds, so one that has been made can seem unstable, most of all where that element is among its competing phases.", "r²SCAN can give a metal moments that are too large, or that the real one lacks, and can choose the wrong order."], "values": {"log_moment_slope_with_log_volume": 2.59, "hydrostatic_bulk_modulus_GPa": 146}, "structure": {"cell": {"a": 5.221, "b": 5.179, "c": 7.623}, "sites": [["Zr", "4e", 0, 0.25, 0.6249], ["Mo", "4a", 0, 0, 0], ["Cr", "4c", 0.25, 0.25, 0.25]], "relaxed_in": "r²SCAN", "starting_structure": "a calculated one from the Materials Project"}, "ground_state": {"method": "r²SCAN", "program": "dft", "energy_above_hull_meV_per_atom": 71, "magnetic_order": "antiferromagnetic"}, "notes_on_the_results": {"notes": ["With 2% less and more volume (steps of 0.02 in ln V), and the shape and atoms relaxed, in the same magnetic order, the pressure changes by +3.03 and −2.82 GPa, which is a bulk modulus of 146 GPa. Each 1% of volume changes a by 0.36%, b by 0.21% and c by 0.43%.", "The integral of the spin density's size, which is 0.98 μB per atom, changes by −5.42% when squeezed and by +4.93% when stretched, so d ln m/d ln V is 2.59."]}, "run_times": {"this_property": ["r²SCAN relaxation in a fixed cell, 8 runs (12 atoms, 480 k-points, spin-polarised): from 33 s (1 step) to 56 s (2 steps) on 16 vCPUs (AMD EPYC), summing to 6.0 min."]}}